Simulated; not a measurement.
{"material": "amorphous SiO₂/largely crystalline HfO₂ with an oxide layer of 50% Ag and 50% Y, at 10.9×10¹⁴ cations/cm²", "family": "thinner and thicker dipole layers between amorphous silica and largely crystalline hafnia", "design": {"dopant": "Ag", "codopant": "Y", "share": 50, "cations": 12}, "added_cations_1e14_per_cm2": {"Ag": 5.44, "Y": 5.44}, "method": "Learned potentials made this structure. NEP89 quenched the two films, and PET-MAD relaxed them, and then, with every mass set to 25 u, melted the middle of the stack at 5000 K, held it at 3200 K for 4.5 ps, cooled it to 1400 K in 9 ps and then to 100 K, and relaxed it. r²SCAN at 500 eV (PAW, Γ point, dipole correction) then relaxed it for up to 12 steps, towards 0.12 eV/Å. Atoms tagged 0 stayed where the potentials put them, and those tagged 2 moved as one body. The undoped stacks' and crystalline oxides' values were calculated beforehand in the DFT code, with the same PAW files. A threshold shift is the vacuum step of a blank, which is the same stack with a layer of HfO₂, less this stack's. The blank's layer has as many cations as this one. What HSE06 adds to the blank is taken from a blank with eight. No cell was tested for whether bonds still join the silica to the hafnia.", "check_against_measurements": "At this dose the method failed its check. With La, Al and Y, mean shifts from the blank were 0.37 V off, where predicting no shift gives 0.29, though the three came out in the measured order. From the stack with no layer, which wasn't the check's zero, they were 0.20 V off. The measured values were interpolated or scaled from other doses, and the other elements and quantities are unchecked at this one. No measured shift was compared for Ag. Measured with Y alone, in other stacks: −0.14 V for 0.1 nm of its oxide, and −0.22 V for 0.7 nm (Zheng et al., IEEE Transactions on Electron Devices, 2022).", "limits": "There is no silicon channel, gate metal or fixed charge, and the layer was put at the interface by hand. The potentials have no explicit long-range electrostatics. PET-MAD's energies favour large dipoles more than r²SCAN's do, so it probably exaggerates differences between layers. The slab's free faces can set its gap. The melt's height is fixed by an assumed volume for each oxide, which the added thickness mostly repeats.", "note": "This is one small glass. Its step scatters from glass to glass by 0.6 to 1.2 V, depending on the layer, so only the mean of many is a prediction. A state's shares are as the DFT code divides it among the atoms, and another division would give other shares.", "zero_of_the_shifts": "The blank only adds HfO₂ to HfO₂, which should shift nothing, yet its vacuum step lies 0.41 ± 0.05 V from that of the stack with no layer, for an unknown cause. So the zero of these shifts is unsure by about that much, and those from the blank were mostly more negative than the measured ones.", "threshold_shift_of_all_cells_V": {"mean": -1.019, "standard_error": 0.088, "cells": 117, "mean_from_the_stack_with_no_layer": -0.579}, "r2SCAN": {"vacuum_step_hafnia_less_silica_eV": -0.868, "slab_gap_eV": 2.62, "highest_filled_state_shares": {"Si": 0.01, "O": 0.5, "Hf": 0.01, "Y": 0.01, "Ag": 0.47}, "lowest_empty_state_shares": {"Si": 0.05, "O": 0.43, "Hf": 0.0, "Y": 0.01, "Ag": 0.5}, "threshold_shift_V": -1.278, "largest_force_left_eV_per_angstrom": 0.109, "dopants": {"Ag": {"effective_coordination_number": 2.57, "oxygen_bond_angstrom": 2.249, "share_of_its_oxygens_on_Si": 0.75, "share_of_its_oxygens_on_Hf": 0.33}, "Y": {"effective_coordination_number": 4.99, "oxygen_bond_angstrom": 2.266, "share_of_its_oxygens_on_Si": 0.46, "share_of_its_oxygens_on_Hf": 0.67}}, "Si_O_Si_bridges": 40, "oxygens_on_one_Si": 16, "O_O_bonds": 0}, "structure_from_the_learned_potentials": {"cell_angstrom": [10.5, 10.5, 30.0], "elements": "Si O O Si O O Si O O O O O O O O O O O Si Si O Si O O O O Si Si O O Si O O Si Si O Si O Si Si O O O O Si Si O O O O O O O Si Si O O O Si Si Si O O Si O O O Si O O O Si O Hf Hf O Hf O O O Hf O O Hf O O O O O O Hf Hf Hf O O O O Hf O Hf Hf O O Hf Hf O O Hf O Hf Hf O Hf O Hf O Hf O O O O O Hf O O Hf O O O Hf O O O O O O O O O O O Hf O Hf O Y O Ag O O Y Y O Ag O O O O O Ag Y Y O Y Ag Ag O Ag", "tags": "110110010111001001101111011001000100010100000111100100100011011010001010111222122112212221121211222211121221122221121111221122121121211221221112111111111111111111111111", "positions_angstrom": [[2.607, 5.325, 14.218], [3.312, 6.527, 10.065], [6.627, 9.704, 5.536], [7.888, 6.022, 11.048], [6.756, 8.763, 12.676], [6.718, 4.893, 7.73], [4.509, 2.993, 8.443], [5.87, 2.963, 9.328], [7.6, 8.615, 7.828], [8.901, 6.055, 12.312], [3.224, 5.648, 12.72], [0.55, 8.851, 18.542], [5.556, 5.339, 5.393], [1.045, 4.351, 6.053], [3.787, 9.995, 10.088], [8.348, 3.036, 8.393], [1.243, 9.675, 5.667], [7.718, 4.609, 10.293], [0.99, 8.936, 12.06], [0.204, 8.68, 6.443], [4.358, 7.967, 11.988], [10.142, 9.181, 17.261], [3.451, 1.704, 16.113], [2.113, 10.074, 12.322], [4.457, 6.346, 7.512], [5.346, 10.338, 16.319], [3.183, 6.88, 11.656], [7.862, 9.688, 6.613], [9.864, 2.401, 6.356], [0.126, 3.092, 10.869], [4.021, 10.445, 8.552], [7.293, 3.114, 5.945], [2.915, 6.08, 5.419], [0.914, 2.193, 9.793], [3.371, 5.82, 8.575], [4.822, 3.277, 6.863], [7.117, 3.914, 8.973], [8.76, 9.719, 9.772], [1.555, 5.878, 6.309], [5.94, 7.984, 11.559], [3.652, 4.265, 8.992], [3.831, 10.454, 5.432], [1.917, 5.953, 7.89], [3.85, 1.557, 8.642], [6.113, 4.17, 6.391], [3.154, 0.393, 11.334], [6.385, 6.421, 11.524], [0.623, 9.089, 10.513], [2.36, 3.703, 14.304], [1.891, 1.73, 6.285], [5.171, 9.845, 7.571], [4.389, 0.68, 12.329], [8.015, 0.734, 7.101], [0.844, 2.901, 6.79], [7.298, 2.031, 15.223], [9.223, 9.119, 5.935], [2.683, 10.059, 7.717], [0.941, 3.118, 8.403], [10.331, 9.8, 9.344], [7.735, 8.518, 9.412], [2.395, 0.167, 6.23], [1.711, 7.463, 12.021], [10.25, 8.982, 13.072], [8.362, 2.306, 6.922], [2.248, 1.62, 10.652], [4.749, 7.971, 5.513], [0.517, 7.113, 6.052], [4.431, 6.442, 5.898], [8.388, 7.113, 9.927], [0.293, 8.938, 8.05], [0.175, 0.86, 9.228], [5.069, 9.499, 5.972], [7.379, 8.815, 15.18], [5.344, 1.732, 17.236], [0.129, 5.814, 16.602], [3.697, 9.262, 22.788], [4.814, 7.513, 23.077], [6.179, 0.51, 24.549], [5.145, 7.734, 20.981], [3.695, 5.767, 22.788], [4.812, 0.512, 23.074], [6.048, 3.021, 15.64], [0.316, 0.107, 16.691], [7.478, 9.256, 24.178], [3.697, 2.264, 22.786], [10.115, 7.484, 20.975], [8.947, 5.759, 22.789], [6.223, 2.256, 22.591], [8.622, 0.506, 24.599], [3.607, 8.515, 15.42], [6.748, 9.031, 17.047], [2.229, 9.26, 24.182], [9.162, 5.773, 20.279], [3.373, 4.014, 24.601], [3.96, 0.688, 18.488], [10.053, 5.814, 18.575], [8.622, 4.005, 24.598], [4.812, 4.015, 23.074], [8.627, 7.508, 24.605], [7.474, 2.256, 24.175], [3.872, 9.458, 19.855], [3.424, 8.599, 18.06], [9.384, 2.208, 19.228], [2.226, 2.263, 24.177], [3.91, 7.083, 16.802], [0.93, 4.013, 24.55], [8.949, 9.256, 22.788], [0.815, 9.19, 20.467], [7.485, 1.311, 16.729], [10.066, 7.508, 23.08], [10.062, 4.008, 23.075], [0.978, 9.251, 22.597], [7.477, 5.757, 24.178], [10.295, 0.448, 21.025], [6.938, 8.995, 20.645], [3.378, 7.515, 24.607], [0.584, 2.236, 20.482], [4.8, 4.016, 20.936], [1.226, 5.99, 14.749], [4.744, 0.519, 20.984], [6.225, 9.254, 22.593], [6.185, 7.508, 24.551], [4.086, 2.266, 19.932], [2.216, 3.16, 19.836], [6.18, 4.011, 24.549], [2.226, 5.763, 24.18], [7.508, 4.464, 20.235], [0.973, 2.256, 22.593], [4.255, 3.256, 18.105], [7.659, 2.225, 20.393], [6.224, 5.758, 22.592], [4.429, 6.011, 19.017], [0.975, 5.757, 22.595], [2.187, 0.195, 20.196], [10.164, 4.011, 20.984], [3.373, 0.514, 24.599], [8.946, 2.255, 22.785], [6.27, 8.632, 10.098], [0.935, 7.507, 24.556], [0.931, 0.512, 24.55], [7.548, 7.078, 20.171], [5.847, 5.759, 20.377], [8.604, 9.329, 17.762], [10.063, 0.507, 23.075], [6.188, 2.083, 19.158], [2.409, 5.923, 19.698], [8.782, 2.645, 15.021], [3.826, 1.946, 13.944], [10.3, 7.971, 16.175], [0.503, 3.748, 16.784], [5.46, 9.821, 14.068], [2.718, 3.726, 16.629], [5.933, 9.332, 19.016], [9.16, 4.267, 13.633], [3.748, 5.503, 15.398], [8.908, 5.798, 15.573], [7.688, 0.317, 20.773], [2.165, 5.941, 17.527], [2.452, 7.985, 20.448], [0.388, 5.364, 11.053], [2.823, 10.174, 16.691], [9.671, 2.003, 16.994], [6.896, 1.034, 14.021], [8.929, 7.602, 14.289], [8.75, 0.118, 13.21], [1.122, 3.155, 12.708], [5.903, 7.21, 16.921], [6.744, 5.204, 16.074]]}, "structure_after_r2SCAN": {"cell_angstrom": [10.5, 10.5, 30.0], "elements": "Si O O Si O O Si O O O O O O O O O O O Si Si O Si O O O O Si Si O O Si O O Si Si O Si O Si Si O O O O Si Si O O O O O O O Si Si O O O Si Si Si O O Si O O O Si O O O Si O Hf Hf O Hf O O O Hf O O Hf O O O O O O Hf Hf Hf O O O O Hf O Hf Hf O O Hf Hf O O Hf O Hf Hf O Hf O Hf O Hf O O O O O Hf O O Hf O O O Hf O O O O O O O O O O O Hf O Hf O Y O Ag O O Y Y O Ag O O O O O Ag Y Y O Y Ag Ag O Ag", "tags": "110110010111001001101111011001000100010100000111100100100011011010001010111222122112212221121211222211121221122221121111221122121121211221221112111111111111111111111111", "positions_angstrom": [[2.811, 5.498, 14.136], [3.35, 6.593, 10.006], [6.627, 9.704, 5.536], [7.84, 6.036, 10.968], [6.826, 8.552, 12.728], [6.718, 4.893, 7.73], [4.509, 2.993, 8.443], [5.869, 2.967, 9.325], [7.6, 8.615, 7.828], [8.812, 6.176, 12.247], [3.383, 5.741, 12.617], [0.799, 9.139, 18.267], [5.556, 5.339, 5.393], [1.045, 4.351, 6.053], [3.797, 9.992, 10.077], [8.348, 3.036, 8.393], [1.243, 9.675, 5.667], [7.746, 4.587, 10.288], [1.072, 8.991, 12.005], [0.204, 8.68, 6.443], [4.38, 8.075, 11.907], [10.336, 9.472, 17.02], [3.635, 2.065, 15.952], [2.208, 10.093, 12.341], [4.457, 6.346, 7.512], [5.479, 10.659, 16.111], [3.234, 6.964, 11.58], [7.862, 9.688, 6.613], [9.864, 2.401, 6.356], [0.191, 3.132, 10.902], [4.021, 10.445, 8.552], [7.293, 3.114, 5.945], [2.915, 6.08, 5.419], [0.919, 2.216, 9.802], [3.371, 5.82, 8.575], [4.822, 3.277, 6.863], [7.117, 3.914, 8.973], [8.829, 9.697, 9.799], [1.555, 5.878, 6.309], [5.958, 7.97, 11.528], [3.652, 4.265, 8.992], [3.831, 10.454, 5.432], [1.917, 5.953, 7.89], [3.85, 1.557, 8.642], [6.113, 4.17, 6.391], [3.195, 0.424, 11.311], [6.296, 6.399, 11.326], [0.794, 9.205, 10.448], [2.538, 3.893, 14.262], [1.891, 1.73, 6.285], [5.171, 9.845, 7.571], [4.461, 0.782, 12.235], [8.015, 0.734, 7.101], [0.844, 2.901, 6.79], [7.479, 2.197, 14.936], [9.223, 9.119, 5.935], [2.683, 10.059, 7.717], [0.941, 3.118, 8.403], [10.381, 9.838, 9.329], [7.767, 8.544, 9.409], [2.395, 0.167, 6.23], [1.744, 7.495, 11.953], [10.264, 9.059, 12.914], [8.362, 2.306, 6.922], [2.249, 1.61, 10.632], [4.749, 7.971, 5.513], [0.517, 7.113, 6.052], [4.431, 6.442, 5.898], [8.36, 7.096, 9.838], [0.293, 8.938, 8.05], [0.141, 0.912, 9.208], [5.069, 9.499, 5.972], [7.553, 9.236, 15.028], [5.559, 2.074, 16.985], [0.282, 6.133, 16.366], [3.903, 9.717, 22.497], [5.02, 7.969, 22.786], [6.385, 0.966, 24.259], [5.347, 8.18, 20.691], [3.901, 6.222, 22.498], [5.018, 0.968, 22.784], [6.281, 3.259, 15.317], [0.505, 0.389, 16.433], [7.684, 9.711, 23.887], [3.903, 2.72, 22.496], [10.297, 7.932, 20.693], [9.153, 6.215, 22.498], [6.429, 2.712, 22.3], [8.828, 0.962, 24.309], [3.861, 8.788, 15.21], [6.955, 9.428, 16.884], [2.435, 9.716, 23.891], [9.327, 6.207, 20.022], [3.579, 4.47, 24.31], [4.173, 1.099, 18.253], [10.328, 6.226, 18.387], [8.828, 4.46, 24.308], [5.018, 4.471, 22.784], [8.833, 7.964, 24.315], [7.68, 2.711, 23.885], [4.068, 9.906, 19.616], [3.655, 8.968, 17.845], [9.565, 2.618, 18.966], [2.432, 2.718, 23.886], [4.136, 7.387, 16.653], [1.136, 4.468, 24.26], [9.155, 9.711, 22.497], [1.0, 9.644, 20.176], [7.646, 1.518, 16.467], [10.272, 7.963, 22.789], [10.268, 4.463, 22.785], [1.184, 9.707, 22.307], [7.683, 6.212, 23.887], [10.496, 0.899, 20.74], [7.168, 9.43, 20.38], [3.584, 7.97, 24.317], [0.778, 2.676, 20.17], [5.001, 4.457, 20.657], [1.435, 6.205, 14.607], [4.926, 0.988, 20.718], [6.431, 9.71, 22.303], [6.391, 7.964, 24.26], [4.316, 2.724, 19.644], [2.406, 3.54, 19.402], [6.386, 4.466, 24.258], [2.432, 6.219, 23.89], [7.687, 4.9, 19.955], [1.179, 2.712, 22.302], [4.578, 3.679, 17.838], [7.856, 2.654, 20.147], [6.43, 6.214, 22.302], [4.522, 6.435, 18.773], [1.181, 6.212, 22.304], [2.354, 0.622, 19.868], [10.376, 4.455, 20.699], [3.579, 0.97, 24.309], [9.152, 2.711, 22.494], [6.342, 8.751, 10.149], [1.141, 7.963, 24.265], [1.137, 0.968, 24.26], [7.73, 7.508, 19.856], [6.011, 6.206, 20.075], [8.826, 9.681, 17.604], [10.269, 0.962, 22.785], [6.426, 2.466, 18.891], [2.424, 6.448, 19.447], [8.996, 2.738, 14.735], [4.015, 2.16, 13.792], [10.378, 8.251, 15.944], [0.6, 4.062, 16.612], [5.59, 9.967, 13.946], [2.836, 4.034, 16.601], [6.136, 9.816, 18.791], [9.237, 4.436, 13.494], [3.964, 5.741, 15.287], [9.026, 6.034, 15.393], [7.909, 0.749, 20.528], [2.316, 6.323, 17.292], [2.641, 8.458, 20.243], [0.381, 5.392, 11.24], [3.052, 10.507, 16.453], [9.85, 2.262, 16.75], [7.022, 1.221, 13.74], [8.843, 7.806, 14.096], [8.85, 0.279, 12.958], [1.271, 3.227, 12.73], [6.144, 7.577, 16.77], [6.824, 5.459, 15.878]]}, "run_times": ["melt and quench of 2 cells with the learned potential PET-MAD, 64 runs (168 atoms): 2,908 to 5,626 s each on 4 vCPUs (AMD EPYC, Intel Xeon).", "r²SCAN relaxation, 120 runs (168 atoms): 112 to 866 s each on 16 vCPUs (AMD EPYC, Intel Xeon).", "HSE06 single point, 4 runs (168 atoms): 666 to 1,757 s each on 16 vCPUs (AMD EPYC, Intel Xeon)."]}